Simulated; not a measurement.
{"formula": "C10H6F4I2N2S", "space_group": "P-1", "property": "effective masses", "method": {"name": "r²SCAN+rVV10 without spin–orbit coupling or phonons, as the bare bands' conductivity masses, averaged over each edge's carriers at 300 K", "program": "The DFT code and BoltzTraP2 26.3.1"}, "notes": ["A carrier's mass is the harmonic mean over directions.", "The distance to the next band is the least at one k-point, among the states within 0.1 eV of the edge.", "A density-of-states mass gives the effective density of states at 300 K, and can lie under the conductivity mass where a band isn't parabolic.", "Spin–orbit coupling on its heavy atoms can change the masses markedly.", "The remaining notes are on the crystal's structure and ground state.", "In a crystal of molecules, the gap in r²SCAN+rVV10 was typically 35 to 45% narrower than by G₀W₀ in our tests."], "structure": {"cell": {"a": 7.373, "b": 7.979, "c": 11.356, "alpha": 83.49, "beta": 83.29, "gamma": 84.8}, "sites": [["C", "2i", 0.0332, 0.2977, 0.2971], ["C", "2i", 0.0685, 0.2627, 0.5064], ["C", "2i", 0.0948, 0.8151, 0.4742], ["C", "2i", 0.1334, 0.3204, 0.3895], ["C", "2i", 0.1301, 0.7797, 0.6819], ["C", "2i", 0.1493, 0.7835, 0.0473], ["C", "2i", 0.1845, 0.9216, 0.0974], ["C", "2i", 0.1958, 0.8358, 0.5664], ["C", "2i", 0.4435, 0.7521, 0.0832], ["C", "2i", 0.4601, 0.0205, 0.1727], ["H", "2i", 0.0247, 0.7486, 0.0191], ["H", "2i", 0.0971, 1.0307, 0.1211], ["H", "2i", 0.3278, 0.568, 0.0027], ["H", "2i", 0.3964, 0.1472, 0.1518], ["H", "2i", 0.3968, 0.9864, 0.8642], ["H", "2i", 0.4527, 0.9894, 0.2691], ["N", "2i", 0.3097, 0.6814, 0.0389], ["N", "2i", 0.3661, 0.9017, 0.1188], ["S", "2i", 0.3368, 0.3287, 0.9085], ["I", "2i", 0.1991, 0.2868, 0.6592], ["I", "2i", 0.3709, 0.4483, 0.3448], ["F", "2i", 0.0882, 0.3519, 0.1837], ["F", "2i", 0.1608, 0.8767, 0.3647], ["F", "2i", 0.2229, 0.7982, 0.7728], ["F", "2i", 0.352, 0.9101, 0.5435]], "relaxed_in": "r²SCAN+rVV10", "starting_structure": "a measured one from the Crystallography Open Database"}, "values": {"electron_mass_mₑ": 4.2, "electron_masses_by_direction_mₑ": {"at 10° from the normal to the ab plane": 2.6, "at 21° from a": 4.1, "at 22° from [1−10]": 12}, "electron_density_of_states_mass_mₑ": 3.0, "effective_density_of_conduction_states_at_300_K_per_cm3": 1.3e+20, "conduction_bottom_at": "Γ", "distance_to_the_next_conduction_band_eV": 0.37, "hole_mass_mₑ": 5.4, "hole_masses_by_direction_mₑ": {"at 17° from [11−1]": 3.3, "at 23° from [1−1−1]": 7.5, "at 18° from [111]": 8.4}, "hole_density_of_states_mass_mₑ": 4.0, "effective_density_of_valence_states_at_300_K_per_cm3": 2e+20, "valence_top_at": "Γ", "distance_to_the_next_valence_band_eV": 0.22}, "ground_state": {"method": "r²SCAN+rVV10", "program": "dft", "energy_above_hull_meV_per_atom": 338, "magnetic_order": "none"}, "notes_on_the_results": {"notes": ["The remaining notes are on the crystal's structure and ground state.", "Its volume ends 7% smaller than in the measured structure from which it began. The calculation leaves out thermal and zero-point expansion."], "on_the_method": {"known_error": "We have no test on crystals of molecules or on bands as narrow as its electrons' and holes', whose masses depend strongly on the functional, and whose real carriers often hop as small polarons."}}, "run_times": {"this_property": ["r²SCAN+rVV10 single point with band energies, 5 runs (50 atoms, 18 k-points): from 25 s (bands at 53 k-points) to 1.8 min (bands at 320 k-points) on 16 vCPUs, summing to 5.0 min.", "BoltzTraP2, band interpolation and Boltzmann transport (50 atoms, 4 bands, 358 irreducible k-points): 3 s on 4 vCPUs (Intel Xeon).", "Together these used 81 vCPU-minutes."]}}